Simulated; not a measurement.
{"formula": "BiTaS4", "space_group": "C2/m", "property": "phonon spectrum", "method": {"name": "harmonic phonons by finite displacements in r²SCAN+rVV10", "program": "Our DFT code for the forces and phonopy 4.13 for the interpolation, with our own scripts for the force constants and sums", "known_error": "In our tests of r²SCAN, 11 of 136 crystals with a measured structure had an imaginary mode, and in 7 crystals whose lowest mode was at 20i to 73i cm⁻¹, VASP's lay within 9 cm⁻¹ of it."}, "notes": ["The force constants are from frozen waves at 6 distinct wavevectors, on a superlattice that is at least 7 Å across.", "The electrons are smeared by 0.15 eV, which weakens any anomaly that comes from the Fermi surface.", "The zone's boundary is listed only where a wave doubles the cell.", "In a metal an imaginary mode can depend on the functional: in our test on a compound without moments, one of about 70i cm⁻¹ in r²SCAN was a real 75 in PBEsol.", "The k-points can move a metal's low modes far: in our tests a denser mesh raised one by half in one metal, and made a large imaginary one real in another.", "The dispersion's lines are in the reciprocal axes of the conventional cell, and run from Γ up to the wave that doubles the primitive cell. A point with * is interpolated, which is least sure for the lowest branches, and can make a real mode imaginary. On a superlattice under 10 Å across, a low mode with * can be off by half or more, as one was in our test of HfVGe.", "A negative frequency is an imaginary one.", "Wavevectors q are in the reciprocal axes of the conventional cell.", "The vibrations are calculated without spin–orbit coupling, which can shift them with such heavy atoms."], "caution": "Some of these results are doubtful; see the notes after them.", "structure": {"cell": {"a": 13.141, "b": 3.658, "c": 6.718, "beta": 118.9}, "sites": [["Bi", "2a", 0, 0, 0], ["Ta", "2d", 0, 0.5, 0.5], ["S", "4i", 0.1222, 0, 0.7599], ["S", "4i", 0.3733, 0, 0.6681]], "relaxed_in": "r²SCAN+rVV10", "starting_structure": "a calculated one from the Alexandria database"}, "values": {"has_imaginary_modes": true, "most_imaginary_frequency_cm-1": -101, "most_imaginary_at": "Γ", "highest_frequency_cm-1": 353, "optical_frequencies_at_gamma_cm-1": [-101, -42, 81, 93, 113, 187, 206, 237, 239, 247, 272, 279, 286, 302, 351], "frequencies_at_zone_boundary_cm-1": {"q = (1, 0, 0)": [-97, -37, 23, 25, 41, 86, 104, 122, 196, 219, 230, 235, 245, 272, 282, 302, 303, 348], "q = (0, 0, 1/2)": [-92, 37, 45, 52, 83, 97, 98, 177, 198, 230, 239, 242, 259, 273, 277, 293, 317, 341], "q = (1, 0, 1/2)": [-90, 13, 47, 51, 79, 94, 100, 166, 189, 237, 244, 245, 251, 270, 270, 300, 323, 341], "q = (1/2, 1/2, 1/2)": [-76, -30, 33, 49, 80, 132, 145, 196, 228, 232, 233, 254, 264, 270, 281, 282, 294, 353], "q = (1/2, 1/2, 0)": [-62, 34, 70, 102, 106, 140, 160, 197, 199, 239, 243, 254, 261, 272, 279, 280, 302, 347]}, "dispersion_cm-1": {"(ζ, 0, 0)": {"ζ = 0": [-101, -42, 0, 0, 0, 81, 93, 113, 187, 206, 237, 239, 247, 272, 279, 286, 302, 351], "ζ = 1/4*": [-100, -41, 9, 10, 16, 81, 94, 114, 188, 208, 236, 238, 247, 273, 277, 289, 302, 351], "ζ = 1/2*": [-99, -39, 17, 18, 30, 83, 98, 117, 191, 213, 234, 237, 246, 274, 278, 295, 302, 350], "ζ = 3/4*": [-98, -37, 22, 23, 38, 85, 102, 121, 195, 217, 232, 236, 245, 273, 280, 301, 302, 349], "ζ = 1": [-97, -37, 23, 25, 41, 86, 104, 122, 196, 219, 230, 235, 245, 272, 282, 302, 303, 348]}, "(0, ζ, 0)": {"ζ = 0": [-101, -42, 0, 0, 0, 81, 93, 113, 187, 206, 237, 239, 247, 272, 279, 286, 302, 351], "ζ = 1/4*": [-21, 22, 52, 82, 93, 109, 153, 191, 206, 226, 228, 237, 237, 262, 271, 285, 301, 336], "ζ = 1/2*": [-62, 34, 70, 102, 106, 141, 160, 197, 198, 239, 243, 255, 261, 273, 277, 281, 302, 347], "ζ = 3/4*": [4, 28, 58, 82, 91, 114, 160, 196, 206, 224, 230, 242, 242, 259, 280, 292, 301, 333], "ζ = 1": [-97, -37, 23, 25, 41, 86, 104, 122, 196, 219, 230, 235, 245, 272, 282, 302, 303, 348]}, "(0, 0, ζ)": {"ζ = 0": [-101, -42, 0, 0, 0, 81, 93, 113, 187, 206, 237, 239, 247, 272, 279, 286, 302, 351], "ζ = 1/8*": [-99, -15, 13, 19, 34, 81, 110, 117, 188, 202, 236, 242, 246, 271, 278, 289, 303, 352], "ζ = 1/4*": [-96, 19, 37, 39, 63, 81, 110, 158, 191, 203, 234, 244, 249, 267, 280, 293, 305, 352], "ζ = 3/8*": [-93, 31, 45, 48, 82, 84, 105, 175, 196, 227, 231, 243, 256, 267, 279, 294, 311, 347], "ζ = 1/2": [-92, 37, 45, 52, 83, 97, 98, 177, 198, 230, 239, 242, 259, 273, 277, 293, 317, 341]}}, "density_of_states": {"bin_width_cm-1": 20, "percent_of_modes": [1, 7, 6, 4, 5, 6, 3, 2, 4, 5, 6, 9, 9, 12, 7, 4, 2, 3], "percent_imaginary": 5.0}, "mean_frequency_cm-1": null, "zero_point_energy_meV_per_atom": null, "vibrational_entropy_J_per_K_mol_atoms": null, "isochoric_heat_capacity_J_per_K_mol_atoms": null}, "ground_state": {"method": "r²SCAN+rVV10", "program": "our DFT code", "energy_above_hull_meV_per_atom": 67, "magnetic_order": "none"}, "notes_on_the_results": {"notes": ["The imaginary modes weren't calculated again with more k-points, although too few can make one where the bands are steep.", "There are imaginary modes at 6 of the 6 wavevectors that were calculated. The lowest calculated mode is 101i cm⁻¹ at Γ. It has 53% of its kinetic energy on Ta and 42% on S, and moves the atoms mostly along b. S moves furthest. So the crystal, as calculated, would distort at 0 K, unless zero-point motion prevents it. Heat can make such a structure stable, which harmonic phonons can't show.", "The sums over the modes don't count as values, since they need every mode to be real. With every imaginary mode, which is 5.0% of all, taken as a real one of the same size, the sums over the zone give a mean frequency of 186 cm⁻¹, a zero-point energy of 34.7 meV per atom, and at 298 K an entropy of 34.3 and a heat capacity of 23.0 J/(K·mol of atoms). The lowest gap in the spectrum runs from 323 to 332 cm⁻¹.", "It's calculated as a metal, without LO–TO splitting, so if the real crystal has a gap, the top of each band of modes may be too low.", "The remaining notes are on the crystal's structure and ground state.", "The ground state's bands, in r²SCAN+rVV10, touch or overlap only slightly, and that functional can close a real gap."]}, "run_times": {"this_property": ["Our DFT code, r²SCAN+rVV10 single point, 58 runs: from 10 s (6 atoms, 768 k-points) to 34 s (12 atoms, 384 k-points) on 16 vCPUs (AMD EPYC), summing to 23 min.", "phonopy, phonon spectrum and thermal properties from given force constants (6 atoms): 2 s on 4 vCPUs (AMD EPYC).", "phonopy, phonon density of states from given force constants (6 atoms): 2 s on 4 vCPUs (AMD EPYC).", "phonopy, phonon dispersion from given force constants (6 atoms): 2 s on 4 vCPUs (AMD EPYC).", "Together these used 6.2 vCPU-hours."]}}